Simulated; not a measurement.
{"formula": "AcAu2In2", "space_group": "I4/mmm", "property": "orbital make-up of the electronic states", "method": {"name": "r²SCAN, with Löwdin's projections of the states", "program": "our DFT code", "known_error": "In our tests on 61 crystals, our DFT code and VASP agreed within 0.05 eV on a centre and 1 point on a share nine times in ten, but another choice of orbitals often changes a share by 10 to 60% of itself, and typically moves a centre by 0.1 eV, or by 0.3 for an early metal's d and 0.7 for a metal's p."}, "notes": ["Our DFT code projects the states on free atoms' orbitals, made orthogonal by Löwdin's method, and our own script averages over energy, so counts and shares are approximate.", "A shell's centre is the mean energy of the middle 80% of its filled states, over all its element's atoms, and its marks are the means around their 10% and 90% points. Its count includes its share of the bonds, so a formally empty shell has one too.", "Energies are from the Fermi level, and states are counted down to −12 eV, or −17 for Ac 6d, In 5s and In 5p. A shell may have gaps between its marks, so its centre is a mean and needn't be a level. Weight in a distant band can pull a mark far out, and the centre too.", "Densities of states are of both spins, and are converged to about 5%, except beside narrow peaks and in dips. Those at the Fermi level are averaged over about 0.1 eV, so beside a steep edge they take in its tail.", "The rest of the states lies in shells that aren't named, such as most elements' outer s, or in no orbital, as between the atoms. Most metals' empty p shells aren't projected on, so their neighbours' counts and shares take in part of that weight.", "The d shell of Ac is wide enough to take in part of the neighbours' states, so its weight in the filled states and at the Fermi level can be too high.", "The f shell of Ac is empty in the free atom, so its count is mixed in from other states, and its weight in the filled states and at the Fermi level depends much on the projection.", "These states are calculated without spin–orbit coupling, which would split Au 5d and In 5p."], "structure": {"cell": {"a": 4.465, "c": 12.537}, "sites": [["Ac", "2a", 0, 0, 0], ["Au", "4e", 0, 0, 0.3901], ["In", "4d", 0, 0.5, 0.25]], "relaxed_in": "r²SCAN", "starting_structure": "a calculated one from the Alexandria database"}, "values": {"filled_shells": {"Ac 6d": {"electrons_per_atom": 2.1, "centre_eV": -2.68, "lower_mark_eV": -6.5, "upper_mark_eV": -0.3}, "Ac 5f": {"electrons_per_atom": 0.4, "centre_eV": -2.99, "lower_mark_eV": -6.3, "upper_mark_eV": -0.4}, "Au 5d": {"electrons_per_atom": 9.5, "centre_eV": -4.87, "lower_mark_eV": -5.8, "upper_mark_eV": -3.7}, "In 5s": {"electrons_per_atom": 1.1, "centre_eV": -5.69, "lower_mark_eV": -8.7, "upper_mark_eV": -1.5}, "In 5p": {"electrons_per_atom": 2.2, "centre_eV": -3.24, "lower_mark_eV": -7.6, "upper_mark_eV": -0.4}}, "states_at_the_fermi_level_per_eV_per_atom": 0.45, "mean_states_per_eV_per_atom_in_ranges_from_the_fermi_level": {"−1.5 to 0 eV": 0.49, "−0.3 to 0 eV": 0.52, "0 to 0.3 eV": 0.41, "0 to 1.5 eV": 0.33}, "shares_at_the_fermi_level_percent": {"In 5p": 40, "Ac 6d": 31, "Au 5d": 7, "Ac 5f": 4, "In 5s": 4, "the rest": 13}, "states_at_the_fermi_level_per_eV_per_atom_of_its_element": {"Ac 6d": 0.71, "Ac 5f": 0.1, "Au 5d": 0.084, "In 5s": 0.045, "In 5p": 0.45}}, "ground_state": {"method": "r²SCAN", "program": "our DFT code", "energy_above_hull_meV_per_atom": 0, "magnetic_order": "none"}, "notes_on_the_results": {"notes": ["Within 1.5 eV of the Fermi level the density of states, per eV and atom and averaged over about 0.1 eV, is highest (0.60) at −0.70 eV. It stays above half of that from −2.03 to +0.83 eV, which reaches beyond those 1.5 eV. Within 1.5 eV of the Fermi level it is lowest (0.22) at +1.25 eV."]}, "run_times": {"this_property": ["Our DFT code, r²SCAN single point with density of states (5 atoms, 9×9×9 k-mesh, 16×16×16 k-mesh for the density of states): 17 s on 16 vCPUs (Intel Xeon)."]}}